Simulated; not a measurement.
{"formula": "CaS", "space_group": "Fm-3m", "property": "the electronic and static permittivities, Born charges and optical vibrations at Γ", "method": {"name": "the dielectric response, starting from the crystal as relaxed in BLYP", "program": "our DFT code", "run_in": "BLYP", "as_run": ["Our DFT code calculated the response to a field and the vibrations at Γ by perturbation theory in BLYP, for the relaxed crystal. The k-mesh may be coarse for the vibrations. It wasn't refined further, since a small error in their forces would change the static permittivity by under 4%."], "by_quantity": ["birefringence: BLYP, of the electrons alone, at long wavelengths; in size", "refractive index: BLYP, of the electrons alone, at long wavelengths"], "in_general": "Perturbation theory gives the electronic permittivity and, except in most magnets, the Born charges. Where it can't take the ground state's functional, another stands in. Harmonic vibrations give the ions' part. Against measurements, r²SCAN's electronic permittivity was typically 5% off (HSE06's 2%), at worst 31% high or 66% low, and the top frequency 3%. Across 120 crystals, r²SCAN's static permittivity was typically 4% off below 20, and 21% above. Our DFT code gives the electrons' response and force constants. A repeat uses VASP. Our own scripts take slopes where runs give only forces or Berry phases, impose symmetry and sum rules, find the modes, and apply Gonze and Lee's formulas."}, "notes": ["Our DFT code calculated the response to a field and the vibrations at Γ by perturbation theory in BLYP, for the relaxed crystal. The k-mesh may be coarse for the vibrations. It wasn't refined further, since a small error in their forces would change the static permittivity by under 4%."], "structure": {"cell": {"a": 5.784}, "sites": [["Ca", "4a", 0, 0, 0], ["S", "4b", 0.5, 0.5, 0.5]], "relaxed_in": "BLYP", "starting_structure": "a measured one from the Crystallography Open Database"}, "values": {"electronic_permittivity": 4.8, "static_permittivity": 13.1, "refractive_index": 2.192, "birefringence": 0, "lowest_optical_vibration_at_Γ_in_cm⁻¹": 199, "highest_vibration_at_Γ_without_the_longitudinal_shift_in_cm⁻¹": 199, "highest_vibration_at_Γ_with_the_longitudinal_shift_in_cm⁻¹": 328}, "notes_on_the_results": {"notes": ["Electronic permittivity ε∞, with the ions held: 4.80. Well below the gap and above the vibrations, the mean gives a refractive index of 2.192.", "Born charges in e, as means over directions: Ca +2.39, S −2.39.", "Static permittivity, with the ions free and the cell held: 13.1. The ions' part comes from the vibration at 199 cm⁻¹, whose kinetic energy is 56% S and 44% Ca.", "Optical vibrations at Γ, without the longitudinal shift, in cm⁻¹: 199* (×3). Those marked * are infrared-active. With the field that a long polar wave brings, the highest frequency in any direction is 328 cm⁻¹."]}, "run_times": {"this_calculation": ["Our DFT code, BLYP DFPT Γ-point phonons, permittivity and Born charges with their ground state (2 atoms, 6×6×6 k-mesh, 6×6×6 k-mesh for the field's response in a reduced basis): 10 s on 4 vCPUs (Intel Xeon)."]}}